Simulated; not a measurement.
{"material": "amorphous Zr₄₉Nb₄₀Hf₁₁ oxide", "family": "optical oxide films and glasses", "design": {"base": "Zr", "second": "Hf", "second_percent": 11, "third": "Nb", "third_percent": 40, "fourth": null, "fourth_percent": 0}, "nominal_atomic_percent": {"Hf": 3.44, "Nb": 12.5, "O": 68.75, "Zr": 15.31}, "method": "The learned potential PET-MAD-S 1.6 cooled 6 melts of about 99 atoms (starting temperature 3600 to 4100 K) at 79 to 91 K/ps, with its pressure corrected to DFT's, to 45% of their starting temperature, and then to 300 K in a few ps. r²SCAN+rVV10 then relaxed each glass's atoms and volume at 0 K. Springs kept the hot anions from pairing. So fast a quench leaves more disorder than a real glass has, and the composition may really crystallise or unmix. VASP then calculated the cells in r²SCAN+rVV10 at one k-point, without spin. A cell counts as relaxed if no force is over 0.15 eV/Å. A learned potential proposes how the ions follow a strain or a field, and directions in which it slides are pinned. That can leave one cell's modulus a fifth too high. The moduli are Voigt's averages, an upper bound. Neighbours are counted within 1.32 times the cation's usual distance to its three nearest anions, and their means are over the cations. The mean bond length averages each kind of bond's median. The formation energy is from the elements' crystals and molecules, whose runs had their own cutoff and k-meshes, with no correction. The electrons' responses are plain r²SCAN's. The spectrum is of independent electrons on a finer mesh, with the empty bands raised by HSE06's shift. Tauc's line is fitted where α is 30,000 to 200,000 per cm, and no gap is given where it ends well below the cells' lowest transitions. The index is at 633 nm, from ε∞ in a finite field, with that spectrum's dispersion.", "check_against_measurements": {"summary": "Against measurements on dense films and bulk glasses of oxides and oxynitrides, this method's mean error, and its root-mean-square error in a change, were: density 1% low and 5% (45 cases); Young's modulus 18% low and 21% (29 cases); index 1% high and 3% (34 cases); dielectric constant κ 3% low and 37% (76 cases); Tauc gap 13% low and 23% (31 cases, and 1 with no value). Over amorphous materials of all sorts, they were 1% high and 2% for 50 bond lengths, and 1% high and 13% for 53 coordination numbers. No formation energy or thermal conductivity was compared.", "properties": {"density": {"bar": "met", "least_change_taken_as_resolved": "12%"}, "Young's modulus": {"bar": "missed, with an error in a change of 21% (23% among films), against a bar of 11% and 64% for predicting no change", "least_change_taken_as_resolved": "26%"}, "refractive index": {"bar": "missed, with an error in a change of 4.1% among films, against a bar of 3.5% and 19% for predicting no change", "least_change_taken_as_resolved": "7%"}, "dielectric constant κ": {"bar": "missed, with an error in a change of 37% (45% among films), against a bar of 15% and 90% for predicting no change", "least_change_taken_as_resolved": "57%"}, "Tauc gap": {"bar": "missed, with an error in a change of 23%, against a bar of 9% and 39% for predicting no change", "least_change_taken_as_resolved": "26%"}, "mean bond length": {"bar": "missed, with an error in a change of 2.7% among films, against a bar of 2% and 22% for predicting no change", "least_change_taken_as_resolved": "4%"}, "mean coordination number": {"bar": "missed, with an error in a change of 13% (15% among films), against a bar of 10% and 69% for predicting no change", "least_change_taken_as_resolved": "17%"}}}, "known_limit": "In the comparison with measurements, five of nine films with much La or Zr had a calculated κ of 1.6 to 1.8 times the measured one, though two of LaLuO₃ had a third too little. So a rise in κ that comes from adding either may not be real.", "density_g_per_cm3": {"mean": 5.38, "standard_error": 0.085, "cells": 6}, "youngs_modulus_gpa": {"mean": 106.076, "standard_error": 6.824, "cells": 6}, "refractive_index": {"mean": 2.165, "standard_error": 0.029, "cells": 4}, "static_dielectric_constant": {"mean": 20.852, "standard_error": 0.651, "cells": 4}, "tauc_gap_ev": {"mean": 4.421, "standard_error": 0.057, "cells": 4}, "mean_coordination": {"mean": 6.195, "standard_error": 0.06, "cells": 6}, "mean_bond_length_angstrom": {"mean": 2.071, "standard_error": 0.005, "cells": 6}, "formation_energy_ev_per_atom": {"mean": -3.314, "standard_error": 0.009, "cells": 6}, "reuss_lower_bound_on_youngs_modulus_gpa": 95.295, "neighbours": {"Hf": {"O": {"number": 6.6, "median_distance_angstrom": 2.113}}, "Nb": {"O": {"number": 5.703, "median_distance_angstrom": 1.974}}, "O": {"Hf": {"number": 0.324, "median_distance_angstrom": 2.113}, "Nb": {"number": 1.037, "median_distance_angstrom": 1.974}, "Zr": {"number": 1.455, "median_distance_angstrom": 2.13}}, "Zr": {"O": {"number": 6.505, "median_distance_angstrom": 2.13}}}, "spectrum": {"note": "Near and below the gap it includes the defect states that so fast a quench leaves.", "photon_energy_ev": [3.4, 3.9, 4.4, 4.9, 5.4, 5.9, 6.4, 6.9, 7.4], "epsilon_2": [0.0, 0.002, 0.053, 0.453, 1.622, 3.473, 4.585, 5.272, 5.468]}, "notes_on_the_results": {"remarks": ["HSE06's highest filled and lowest empty levels at Γ, which may be a defect's, lie 3.88, 4.24, 4.14, 4.51 eV apart in the cells. It puts the six levels on each side of the gap 1.09 eV further apart, on average, than r²SCAN does.", "Tauc's line is fitted to the cells' mean r²SCAN spectrum of independent electrons, raised by that much, where α is 30,000 to 200,000 cm⁻¹. α first reaches 10,000 cm⁻¹ at 4.65 eV and 100,000 cm⁻¹ at 5.20 eV.", "The cells' own indices are 2.192, 2.224, 2.153, 2.091, and those cells' mean density is 5.394 g/cm³."]}, "run_times": ["melt and quench on the learned potential PET-MAD-S 1.6 (with VASP's single points, to correct its pressure), 6 runs (96 to 103 atoms): 7,129 to 8,699 s each on 4 vCPUs (AMD EPYC).", "r²SCAN+rVV10 relaxation in VASP, 6 runs (96 to 103 atoms): 527 to 1,075 s each on 16 vCPUs (AMD EPYC, Intel Xeon).", "r²SCAN response to a field in VASP, 4 runs (96 to 99 atoms): 1,269 to 3,172 s each on 16 vCPUs (AMD EPYC, Intel Xeon).", "r²SCAN+rVV10 force constants in VASP, 4 runs (96 to 99 atoms): 494 to 637 s each on 16 vCPUs (AMD EPYC, Intel Xeon).", "r²SCAN+rVV10 elastic constants in VASP, 6 runs (96 to 103 atoms): 1,058 to 2,131 s each on 16 vCPUs (AMD EPYC, Intel Xeon).", "HSE06 levels in VASP, 4 runs (96 to 99 atoms): 171 to 332 s each on 16 vCPUs (AMD EPYC, Intel Xeon).", "r²SCAN optical spectrum in VASP, 4 runs (96 to 99 atoms): 938 to 1,272 s each on 16 vCPUs (AMD EPYC).", "r²SCAN response to a field in VASP (again, by damped steps, as the Born charges had missed their sum rule) (99 atoms): 8,386 s on 16 vCPUs (AMD EPYC)."]}